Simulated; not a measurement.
{"formula": "LiAlTeSe", "space_group": "Cc", "property": "spin–orbit splittings at the band edges", "method": {"name": "r²SCAN with spin–orbit coupling", "program": "dft", "known_error": "In our tests on 11 semiconductors with no atom heavier than tellurium, r²SCAN's split-off energies were typically 5% under the measured ones (in Carrier and Wei, arXiv:cond-mat/0403409), while its gaps are usually too narrow, and its spin splittings have had only one test against measurement (Sakano et al., arXiv:1205.3005)."}, "notes": ["The bands, and so the gap, were made self-consistent with spin–orbit coupling, with no atom moved.", "Coordinates of k are in the reciprocal axes of the conventional cell.", "The remaining notes are on the crystal's structure and ground state.", "The gap in r²SCAN+rVV10 is typically 20 to 30% too narrow, by our tests.", "With spin–orbit coupling a gap in r²SCAN+rVV10 is usually too narrow, so it needn't be nearer the real one than the gap without."], "values": {"r²SCAN_gap_without_the_coupling_eV": 2.92, "r²SCAN_gap_with_the_coupling_eV": 2.8, "valence_top_at": "near k = (0.03, 0, 0)", "conduction_bottom_at": "Γ", "valence_spin_splitting_meV": 8, "valence_spin_splitting_coefficient_α_eV_Å": 0.16, "conduction_spin_splitting_meV": 0, "conduction_spin_splitting_coefficient_α_eV_Å": "under 0.05"}, "structure": {"cell": {"a": 8.622, "b": 8.643, "c": 6.965, "beta": 126.36}, "sites": [["Li", "4a", 0, 0.142, 0], ["Al", "4a", 0.0285, 0.3851, 0.4988], ["Te", "4a", 0.1539, 0.1313, 0.7495], ["Se", "4a", 0.1347, 0.3887, 0.2482]], "relaxed_in": "r²SCAN+rVV10", "starting_structure": "a calculated one, made by putting other elements into a structure from the Materials Project or the Crystallography Open Database and relaxing it with the learned potential PET-OMat"}, "ground_state": {"method": "r²SCAN+rVV10", "program": "dft", "energy_above_hull_meV_per_atom": 11, "magnetic_order": "none"}, "notes_on_the_results": {"notes": ["Without the coupling, neither edge is a threefold level that lies clear of the other bands, so no split-off energy is given.", "Spins at the valence edge: the band's two branches lie 7.8 meV apart. The edge lies 0.025 Å⁻¹ from Γ, where time reversal makes them meet, and 1.4 meV higher than the band there. Near Γ they part by 2αk, with a linear coefficient α of 0.16 eV Å roughly along [3 0 2], 0.12 along [0 1 0], and next to nothing at right angles to both. The spins mix Rashba's pattern with Dresselhaus's. Their component along any one axis makes up at most 68% of their squared length, with each direction of k weighted by its splitting squared. But the spin–orbit field that splits the branches keeps less to one axis than the spins do, since they follow it more fully along some axes than along others. The field's share, which is the largest α² over the sum of α² along α's three principal axes, is 65%, and counts as the overall share. Rashba's pattern makes up 31% of the spins' squared length, with the same weights.", "Spins at the conduction edge: the band's two branches lie within 1 meV of each other. Near Γ they have no splitting that is linear in k, or one with a coefficient under 0.05 eV Å. The fit gives about 0.020, which is too small to be resolved here."]}, "run_times": {"this_property": ["r²SCAN single point, 2 runs (8 atoms): 15 s (48 k-points) and 28 s (200 k-points) on 4 vCPUs (Intel Xeon).", "r²SCAN single point with band energies, 2 runs (8 atoms, 48 k-points): 15 s (bands at 34 k-points) and 31 s (bands at 106 k-points) on 4 vCPUs (Intel Xeon).", "r²SCAN+SOC single point with band energies (8 atoms, 48 k-points, with a search for the band edges over many further k-points): 23 s on 16 vCPUs (Intel Xeon).", "Together these used 12 vCPU-minutes."]}}